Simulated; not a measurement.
{"formula": "Y3S4", "space_group": "I4/mmm", "property": "optical response and colour of a metal", "method": {"name": "r²SCAN", "program": "dft", "known_error": "In our tests on 21 metals, its reflectance near 633 nm missed the measured one by 4 percentage points in the median, but by 19 to 28 in copper, TiN and AuAl₂, and in an earlier test by 38 in VN."}, "notes": ["The spectrum is that of independent particles, without local fields or spin–orbit coupling. The free electrons' damping isn't calculated, but taken as 0.1 eV. The transitions between bands are smeared by 0.1 eV, and their lifetimes, which would smooth peaks and dips, are left out.", "A reflectance is a flat surface's at normal incidence, and the colour is that of its mirror reflection in daylight. They and ε are means over polarisations. The film is free-standing and has that mean ε, and the sunlight is AM1.5G. The sphere is far smaller than the wavelength, and a value for a range is a mean over photon energy. The dip is the lowest clear local minimum from 390 to 750 nm, and its place is only rough.", "The lowest plasmon is taken as the first energy at which ε₁ rises through zero with an ε₂ under 2, or under 5 if that zero is sharp. The strongest peak of energy loss can lie far higher."], "caution": "The crystal's structure or ground state is in some doubt; see the notes after the results.", "values": {"unscreened_plasma_energy_of_free_electrons_eV": 3.67, "least_unscreened_plasma_energy_over_polarisations_eV": 3.01, "polarisation_of_plasmon_and_onset": "across c", "lowest_plasmon_eV": 1.62, "interband_onset_eV": null, "width_of_clear_window_above_plasmon_eV": 1.1, "reflectance_percent": {"450 nm": 18, "550 nm": 13, "633 nm": 10, "650 nm": 9}, "permittivity_at_633_nm": {"ε1": 3.7, "ε2": 0.87}, "dip_in_reflectance": {"wavelength_nm": 710, "reflectance_percent": 5}, "interband_ε2": {"0.5 eV": 1.1, "0.75 eV": 0.33, "1 eV": 0.12, "1.25 eV": 0.05, "1.5 eV": 0.04, "2 eV": 0.82, "3 eV": 2.3, "5 eV": 5.3}, "colour_CIELAB": {"L*": 42, "a*": -1, "b*": -11, "C*": 11}, "sunlight_absorbed_by_an_opaque_piece_percent": 62, "daylight_through_a_10_nm_film_percent": 85, "width_of_hyperbolic_range_eV": 0.32, "absorption_of_a_small_sphere_in_water_um2_per_um3": {"400 to 700 nm": 4.3, "700 to 1350 nm": 26}, "mean_interband_ε2_from_800_to_2500_nm": 0.23}, "structure": {"cell": {"a": 5.504, "c": 10.952}, "sites": [["Y", "2a", 0, 0, 0], ["Y", "4d", 0, 0.5, 0.25], ["S", "4c", 0, 0.5, 0], ["S", "4e", 0, 0, 0.249]], "relaxed_in": "r²SCAN", "starting_structure": "a guess, made by putting other elements into another crystal's structure, and relaxing or resizing it with learned potentials"}, "ground_state": {"method": "r²SCAN", "program": "dft", "energy_above_hull_meV_per_atom": 37, "magnetic_order": "none"}, "notes_on_the_results": {"notes": ["The free electrons' plasma energy is 3.67 eV (4.0 across c and 3.0 along c). The plasmon is given for light polarised across c, where the crystal conducts best. With the transitions between bands, the lowest plasmon lies at 1.62 eV, where that polarisation's ε₁ rises through zero and ε₂, with the free electrons' part, is 0.45. By axis, the lowest plasmons are: 1.62 eV across c and 1.19 eV along c.", "Up to 8 eV, the mean ε₂ of the transitions between bands has a local peak of 7.6 at 5.8 eV. For light polarised across c, the ε₂ of the transitions between bands is already over 1 at 0.3 eV, the lowest energy that is looked at, so no onset is given. But it falls under 1 higher up. Counting only energies below 5 eV, it stays there longest from 0.52 eV, and that stretch ends at 2.72 eV. It stays under 1 from the plasmon up to 2.72 eV, which is a clear window of 1.10 eV.", "At 633 nm, by axis, ε is 2.3 + 0.42i across c and 6.3 + 1.8i along c. Depending on the polarisation, it reflects 5% across c and 20% along c, a contrast of 15 points.", "Between 0.5 and 5 eV, a small sphere of it in water absorbs with its most prominent peak at 1.31 eV, where its cross-section for each volume is 127 μm² per μm³ and ε is −3.5 + 0.74i for the polarisation that absorbs most. The sphere's plasmon needs ε₁ near −3.5 and a small ε₂.", "From 1.24 eV to 1.56 eV the crystal is hyperbolic: ε₁ is negative for one polarisation and positive for another, and in both larger in size than ε₂. The loss matters least at 1.35 eV, where ε is −3.0 + 0.68i across c and 1.7 + 0.39i along c. Its lower end is set by the positive ε₁, and just beyond it ε is 0.43 + 0.52i along c. Its upper end is set by the negative ε₁, and just beyond it ε is −0.46 + 0.47i across c.", "The remaining notes are on the crystal's structure and ground state.", "Another structure of this formula, one built by analogy with a form of Y₃Se₂S₂, in space group C2/m, lies 37 meV per atom below the crystal."]}, "run_times": {"this_property": ["r²SCAN single point with independent-particle optics (7 atoms, 392 k-points, 196-point k-mesh for the optics, 93 bands, k·p interpolation between the k-points): 45 s on 4 vCPUs (Intel Xeon)."]}}